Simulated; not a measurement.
{"formula": "Mn(NH3)2Br2", "space_group": "C2/m", "property": "electric field gradients and quadrupole couplings", "method": {"name": "r²SCAN+U+rVV10 (U = 1.7 eV on Mn)", "program": "dft", "known_error": "In our tests on 74 crystals, none a known magnet or with a U, 83 quadrupole couplings lay typically 10% from the measured ones, but small ones can be far off, and in four salts with nearly degenerate d orbitals Fe's Mössbauer splittings were mostly 1.6 to 3 times too large."}, "notes": ["The gradients are for atoms at rest. Vzz is the tensor's principal value of largest size. A coupling is the size of eQVzz/h, for the isotope's tabulated quadrupole moment Q (Stone, IAEA, INDC(NDS)-0833, 2021). A site's number counts its element's sites in the structure's order.", "The gradients are those of the magnetic state, whose order, uneven filling of the orbitals or slight distortion can give a site a gradient or an asymmetry that the structure's symmetry forbids. Where it makes a site's atoms differ, the largest is given. An NQR line leaves out the hyperfine field of that order, which would split it.", "Our tests had no ²H, and no ¹⁴N in a molecule. Where water or a CH₃, NH₃ or NH₄ group turns, a measured coupling is an average, and can be far smaller.", "The remaining notes are on the crystal's structure and ground state.", "In our tests on oxides of divalent Mn or Ni, the gap in r²SCAN with a U was mostly too narrow, by up to 1.8 eV.", "r²SCAN+U+rVV10 can choose the wrong magnetic order, or give one to a crystal that really has none."], "structure": {"cell": {"a": 8.384, "b": 8.329, "c": 3.996, "beta": 90.6}, "sites": [["Mn", "2a", 0, 0, 0], ["N", "4i", 0.2597, 0, 0.0053], ["H", "4i", 0.3084, 0, 0.7732], ["H", "8j", 0.1935, 0.4023, 0.8746], ["Br", "4h", 0, 0.2289, 0.5]], "relaxed_in": "r²SCAN+U+rVV10 (U = 1.7 eV on Mn)", "starting_structure": "a guess, made by putting other elements into another crystal's structure, and relaxing or resizing it with learned potentials"}, "values": {"sites": {"Mn": {"Vzz_1e21_V_per_m2": -9.46, "asymmetry": 0.07, "isotope": "55Mn", "quadrupole_coupling_size_MHz": 75.5, "highest_NQR_line_MHz": 22.6}, "N": {"Vzz_1e21_V_per_m2": -5.74, "asymmetry": 0.05, "isotope": "14N", "quadrupole_coupling_size_MHz": 2.84, "highest_NQR_line_MHz": 2.16}, "H1": {"Vzz_1e21_V_per_m2": 3.58, "asymmetry": 0.07, "isotope": "2H", "quadrupole_coupling_size_MHz": 0.247, "highest_NQR_line_MHz": 0.19}, "H2": {"Vzz_1e21_V_per_m2": 3.4, "asymmetry": 0.09, "isotope": "2H", "quadrupole_coupling_size_MHz": 0.235, "highest_NQR_line_MHz": 0.182}, "Br": {"Vzz_1e21_V_per_m2": -10.1, "asymmetry": 0.21, "Vzz_axis": "at 56° to the line to its nearest atom, an H", "isotope": "79Br", "quadrupole_coupling_size_MHz": 75.4, "highest_NQR_line_MHz": 38.0}}}, "ground_state": {"method": "r²SCAN+U+rVV10", "program": "dft", "energy_above_hull_meV_per_atom": 0, "magnetic_order": "antiferromagnetic"}, "notes_on_the_results": {"notes": ["By Löwdin's projections, Br's p orbital along the axis of Vzz holds 1.94 electrons, and the two across it 1.87 each on average. These counts move charge from anions to cations, so they compare only between sites with like neighbours, and to about 0.03 electron. In our tests an imbalance of under 0.2 electron followed the gradient poorly."]}, "run_times": {"this_property": ["r²SCAN+U+rVV10 single point with electric field gradients (22 atoms, 150 k-points, spin-polarised): 12 s on 16 vCPUs (AMD EPYC).", "r²SCAN+U+rVV10 single point (22 atoms, 150 k-points, spin-polarised): 35 s on 16 vCPUs (Intel Xeon).", "Together these used 13 vCPU-minutes."]}}